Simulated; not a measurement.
{"series": "infrared bands: dissociative adsorption, as the site's atoms change (reaction: AsH₃(g) → AsH₂* + H*; crystal: Si; face: (001)-2×1; cover of the other sites: none; site: neighbouring atoms of two dimers in one row)", "what_changes": "the site's atoms", "about": "These values are gathered from the members' own records, and the series may have further members that aren't given here. A pair of members is compared in the methods that have both. The methods disagree on it if two put it in opposite orders, each by more than any stated margin, and it's otherwise too close to tell if one is within that margin. Signs are counted likewise. A percentage is null where the mean size is within the margin. Agreement between methods doesn't show that they're right.", "quantities": [{"quantity": "the harmonic wavenumber of the mean M–H stretch of MH₂, after the step, in cm⁻¹", "methods_and_checks": ["Plane-wave PAW DFT on slabs in VASP 6.6.1, with each method's force constants at its own minimum, for the atoms around the named group alone. In the quantity's name, M stands for an added group's central atom, A for one of the face's own atoms other than C, N, O or a chalcogen, and Hal for a halogen. A mean is over r²SCAN+rVV10's modes of that motion, by our code's assignment, whatever their phase or intensity, so neither it nor a highest mode need be where a member's band peaks. The other methods' modes are matched to those. Anharmonicity, which these values lack, lowers a stretch of H by about 4%, or more if it's hydrogen-bonded. Against 31 measured bands of groups on semiconductors, r²SCAN+rVV10's wavenumbers (with anharmonicity for stretches of H, and otherwise harmonic) are a median 0.6% off, or 12 cm⁻¹, with 12 too high. 30 are within 6%, and the worst is 7% off. Of 23 differences of 20 cm⁻¹ or more between like bands, 23 have the right sign, and their median error is 30%. That passed our marks, which were a median of 2.5%, nine in ten within 6%, four signs in five, and differences to 50%."], "members": [{"member": "at neighbouring atoms of two dimers in one row (bare Ge and bare Ge)", "note": "Here it's the mean As–H stretch of AsH₂ on Ge.", "r²SCAN+rVV10": 2137.0, "rev-vdW-DF2": 2042.0, "PBEsol": 2051.0}, {"member": "at neighbouring atoms of two dimers in one row (bare Si and bare Ge)", "note": "Here it's the mean As–H stretch of AsH₂ on Si. Its own record lists a doubt.", "r²SCAN+rVV10": 2135.0, "rev-vdW-DF2": 2038.0, "PBEsol": 2047.0}], "agreement": {"margin": 10.0, "all methods": {"on_each_member's_sign": {"agree": 2, "disagree": 0}, "on_each_pair's_order": {"agree": 0, "disagree": 0, "too_close_to_tell": 1}}, "rev-vdW-DF2 against r²SCAN+rVV10": {"on_each_member's_sign": {"agree": 2, "disagree": 0}, "on_each_pair's_order": {"agree": 0, "disagree": 0, "too_close_to_tell": 1}, "mean_difference": -96.0, "mean_absolute_difference_as_percent_of_the_mean_size": 4.5, "mean_absolute_difference_in_changes_between_members_as_percent_of_their_mean_size": null}, "PBEsol against r²SCAN+rVV10": {"on_each_member's_sign": {"agree": 2, "disagree": 0}, "on_each_pair's_order": {"agree": 0, "disagree": 0, "too_close_to_tell": 1}, "mean_difference": -87.0, "mean_absolute_difference_as_percent_of_the_mean_size": 4.1, "mean_absolute_difference_in_changes_between_members_as_percent_of_their_mean_size": null}}}, {"quantity": "the harmonic wavenumber of the mean A–H stretch of AH, after the step, in cm⁻¹", "methods_and_checks": ["Plane-wave PAW DFT on slabs in VASP 6.6.1, with each method's force constants at its own minimum, for the atoms around the named group alone. In the quantity's name, M stands for an added group's central atom, A for one of the face's own atoms other than C, N, O or a chalcogen, and Hal for a halogen. A mean is over r²SCAN+rVV10's modes of that motion, by our code's assignment, whatever their phase or intensity, so neither it nor a highest mode need be where a member's band peaks. The other methods' modes are matched to those. Anharmonicity, which these values lack, lowers a stretch of H by about 4%, or more if it's hydrogen-bonded. Against 31 measured bands of groups on semiconductors, r²SCAN+rVV10's wavenumbers (with anharmonicity for stretches of H, and otherwise harmonic) are a median 0.6% off, or 12 cm⁻¹, with 12 too high. 30 are within 6%, and the worst is 7% off. Of 23 differences of 20 cm⁻¹ or more between like bands, 23 have the right sign, and their median error is 30%. That passed our marks, which were a median of 2.5%, nine in ten within 6%, four signs in five, and differences to 50%."], "members": [{"member": "at neighbouring atoms of two dimers in one row (bare Ge and bare Ge)", "note": "Here it's the mean Ge–H stretch of GeH on three Si.", "r²SCAN+rVV10": 2090.0, "rev-vdW-DF2": 1996.0, "PBEsol": 2027.0}, {"member": "at neighbouring atoms of two dimers in one row (bare Si and bare Ge)", "note": "Here it's the mean Ge–H stretch of GeH on three Si. Its own record lists a doubt.", "r²SCAN+rVV10": 2094.0, "rev-vdW-DF2": 1997.0, "PBEsol": 2024.0}], "agreement": {"margin": 10.0, "all methods": {"on_each_member's_sign": {"agree": 2, "disagree": 0}, "on_each_pair's_order": {"agree": 0, "disagree": 0, "too_close_to_tell": 1}}, "rev-vdW-DF2 against r²SCAN+rVV10": {"on_each_member's_sign": {"agree": 2, "disagree": 0}, "on_each_pair's_order": {"agree": 0, "disagree": 0, "too_close_to_tell": 1}, "mean_difference": -95.5, "mean_absolute_difference_as_percent_of_the_mean_size": 4.6, "mean_absolute_difference_in_changes_between_members_as_percent_of_their_mean_size": null}, "PBEsol against r²SCAN+rVV10": {"on_each_member's_sign": {"agree": 2, "disagree": 0}, "on_each_pair's_order": {"agree": 0, "disagree": 0, "too_close_to_tell": 1}, "mean_difference": -66.5, "mean_absolute_difference_as_percent_of_the_mean_size": 3.2, "mean_absolute_difference_in_changes_between_members_as_percent_of_their_mean_size": null}}}, {"quantity": "the harmonic wavenumber of the mean scissor of MH₂, after the step, in cm⁻¹", "methods_and_checks": ["Plane-wave PAW DFT on slabs in VASP 6.6.1, with each method's force constants at its own minimum, for the atoms around the named group alone. In the quantity's name, M stands for an added group's central atom, A for one of the face's own atoms other than C, N, O or a chalcogen, and Hal for a halogen. A mean is over r²SCAN+rVV10's modes of that motion, by our code's assignment, whatever their phase or intensity, so neither it nor a highest mode need be where a member's band peaks. The other methods' modes are matched to those. Anharmonicity, which these values lack, lowers a stretch of H by about 4%, or more if it's hydrogen-bonded. Against 31 measured bands of groups on semiconductors, r²SCAN+rVV10's wavenumbers (with anharmonicity for stretches of H, and otherwise harmonic) are a median 0.6% off, or 12 cm⁻¹, with 12 too high. 30 are within 6%, and the worst is 7% off. Of 23 differences of 20 cm⁻¹ or more between like bands, 23 have the right sign, and their median error is 30%. That passed our marks, which were a median of 2.5%, nine in ten within 6%, four signs in five, and differences to 50%."], "members": [{"member": "at neighbouring atoms of two dimers in one row (bare Ge and bare Ge)", "note": "Here it's the mean scissor of AsH₂ on Ge.", "r²SCAN+rVV10": 972.0, "rev-vdW-DF2": 942.0, "PBEsol": 929.0}, {"member": "at neighbouring atoms of two dimers in one row (bare Si and bare Ge)", "note": "Here it's the mean scissor of AsH₂ on Si. Its own record lists a doubt.", "r²SCAN+rVV10": 968.0, "rev-vdW-DF2": 937.0, "PBEsol": 923.0}], "agreement": {"margin": 10.0, "all methods": {"on_each_member's_sign": {"agree": 2, "disagree": 0}, "on_each_pair's_order": {"agree": 0, "disagree": 0, "too_close_to_tell": 1}}, "rev-vdW-DF2 against r²SCAN+rVV10": {"on_each_member's_sign": {"agree": 2, "disagree": 0}, "on_each_pair's_order": {"agree": 0, "disagree": 0, "too_close_to_tell": 1}, "mean_difference": -30.5, "mean_absolute_difference_as_percent_of_the_mean_size": 3.1, "mean_absolute_difference_in_changes_between_members_as_percent_of_their_mean_size": null}, "PBEsol against r²SCAN+rVV10": {"on_each_member's_sign": {"agree": 2, "disagree": 0}, "on_each_pair's_order": {"agree": 0, "disagree": 0, "too_close_to_tell": 1}, "mean_difference": -44.0, "mean_absolute_difference_as_percent_of_the_mean_size": 4.5, "mean_absolute_difference_in_changes_between_members_as_percent_of_their_mean_size": null}}}]}